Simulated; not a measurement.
{"material": "amorphous Si₀.₆Ba₀.₄O₁.₆ on Si₃Ge", "family": "amorphous insulators on silicon, germanium and other cubic channels", "design": {"channel": "Si3Ge", "host": "Si", "guest": "Ba", "share": 0.4, "nitrogen": 0}, "what": "one cell of amorphous Si₀.₆Ba₀.₄O₁.₆", "formula": "Ba16O64Si24", "method": "Quenched from the melt with the learned potential PET-MAD, which also gave the vibrations, and relaxed with its cell in r²SCAN (our DFT code). The gap with vibrations is from one snapshot, so its difference from the gap at rest is noisy. A gap is at Γ. It passes over one filled level for every 20 anions, and up to as many empty ones that are spread over fewer than ten atoms. The optical permittivity is from r²SCAN in VASP.", "check_against_measurements": {"summary": "This method failed its check, against internal photoemission from one group on 12 channels and photoemission from seven groups on silicon. Between channels, a change in the insulator's conduction edge over the channel's valence edge was 0.68 eV off (root mean square), where 0.5 was allowed and predicting no change gives 0.70. A change of insulator was 0.69 eV off for electrons, against 0.64, and 0.87 for holes, against 0.92. Without silica, both were about twice as far off as predicting no change. Against internal photoemission, the conduction edges of insulators other than silica lay 0.5 eV too low on silicon, on average, and 0.5 eV too high on germanium. Barriers for holes were 0.7 eV too high on average, and Al₂O₃'s and HfO₂'s on silicon 0.9 to 2.3 eV too high. Nine of the alloy channels weren't compared, SiGe among them. The channel's gap, which the barrier for electrons subtracts, is unchecked, as are the density, the permittivity and the bonds.", "properties": {}}, "caveats": ["By our own rule, a cell is partly crystallised if its cations' strongest Bragg peak is over half a perfect crystal's. Glassy ones have 0.15 to 0.4 of it, and some lie between.", "The hybrid's gaps of these glasses can miss those of real films by about 2 eV either way. Silica's is 9.9 eV against a measured 8.9 (Afanas'ev and Stesmans, 2000)."], "quench_ps": 13.8, "partly_crystallised": false, "density_g_cm3": 3.579, "optical_permittivity_zz": 2.522, "gap_ev": {"r2scan": 4.557, "hse06": 5.518, "dielectric_dependent_pbe0": 7.611, "dielectric_dependent_pbe0_with_vibrations": 7.312}, "cations": {"Ba": {"anions_around": 6.0, "median_bond_angstrom": 2.77}, "Si": {"anions_around": 4.0, "median_bond_angstrom": 1.631}}, "largest_force_left_ev_angstrom": 0.037, "structure_from_learned_potential": {"lattice_angstrom": [[12.232, 0.0, 0.0], [0.0, 12.232, 0.0], [0.0, 0.0, 12.232]], "sites_fractional": [["O", 0.7423, 0.7236, 0.2057], ["Ba", 0.5747, 0.4736, 0.4796], ["Si", 0.3616, 0.233, 0.5592], ["Ba", 0.1687, 0.3591, 0.3134], ["O", 0.6858, 0.2207, 0.0652], ["O", 0.1438, 0.5408, 0.9606], ["O", 0.8865, 0.8831, 0.1973], ["Ba", 0.9452, 0.8801, 0.6904], ["Ba", 0.0272, 0.7441, 0.97], ["Si", 0.2958, 0.5746, 0.5308], ["O", 0.2178, 0.6441, 0.616], ["O", 0.9541, 0.3711, 0.7381], ["Ba", 0.1769, 0.7534, 0.3719], ["Si", 0.2196, 0.9352, 0.7909], ["O", 0.0553, 0.2434, 0.1442], ["O", 0.3638, 0.6579, 0.4573], ["O", 0.9623, 0.4109, 0.3273], ["O", 0.5338, 0.0723, 0.0053], ["Si", 0.1483, 0.1151, 0.6189], ["O", 0.7732, 0.4656, 0.9829], ["Si", 0.5774, 0.1568, 0.0962], ["Ba", 0.7353, 0.3815, 0.7948], ["O", 0.7235, 0.5147, 0.6347], ["O", 0.6617, 0.1085, 0.5861], ["O", 0.7892, 0.0048, 0.7328], ["Si", 0.0188, 0.1408, 0.2172], ["O", 0.4632, 0.4274, 0.8007], ["Si", 0.5409, 0.0508, 0.5585], ["O", 0.0128, 0.7093, 0.4906], ["Ba", 0.4751, 0.7796, 0.7321], ["O", 0.3275, 0.2461, 0.9626], ["O", 0.8612, 0.5637, 0.444], ["Si", 0.6896, 0.6047, 0.2336], ["O", 0.8378, 0.2049, 0.6674], ["O", 0.3824, 0.5093, 0.6159], ["O", 0.492, 0.9082, 0.2301], ["O", 0.032, 0.932, 0.3493], ["Ba", 0.1249, 0.3061, 0.9555], ["O", 0.1106, 0.9073, 0.8567], ["O", 0.058, 0.1967, 0.6676], ["O", 0.4469, 0.1395, 0.6028], ["Si", 0.8458, 0.4598, 0.3588], ["Si", 0.8861, 0.6921, 0.4704], ["O", 0.3993, 0.2908, 0.4506], ["Si", 0.7927, 0.8257, 0.2692], ["O", 0.0877, 0.034, 0.5302], ["Ba", 0.8471, 0.3326, 0.1287], ["O", 0.7236, 0.6858, 0.7673], ["O", 0.7923, 0.5187, 0.2476], ["Ba", 0.7402, 0.158, 0.3857], ["O", 0.0876, 0.8055, 0.1793], ["O", 0.5847, 0.5497, 0.9158], ["Si", 0.9501, 0.2395, 0.7393], ["O", 0.2521, 0.4658, 0.7882], ["O", 0.1037, 0.1344, 0.329], ["O", 0.338, 0.9363, 0.8491], ["O", 0.6052, 0.0909, 0.2151], ["O", 0.208, 0.0516, 0.7188], ["O", 0.4738, 0.3924, 0.0172], ["Ba", 0.5278, 0.8004, 0.4237], ["O", 0.6094, 0.6125, 0.335], ["O", 0.8386, 0.7794, 0.3841], ["O", 0.6233, 0.8361, 0.8766], ["O", 0.5378, 0.0437, 0.4287], ["O", 0.3692, 0.564, 0.9417], ["Si", 0.472, 0.4825, 0.9242], ["Si", 0.7351, 0.7658, 0.8743], ["Si", 0.614, 0.9552, 0.209], ["Si", 0.3589, 0.4278, 0.718], ["O", 0.2101, 0.497, 0.4706], ["O", 0.0435, 0.023, 0.1547], ["Ba", 0.4777, 0.8637, 0.0184], ["Si", 0.6894, 0.5625, 0.0017], ["O", 0.3459, 0.3054, 0.6728], ["Ba", 0.0245, 0.5139, 0.6081], ["O", 0.2518, 0.6815, 0.8251], ["Ba", 0.4423, 0.1323, 0.8276], ["O", 0.8201, 0.7112, 0.5856], ["O", 0.2222, 0.8409, 0.6893], ["O", 0.0527, 0.6952, 0.742], ["Ba", 0.7712, 0.0329, 0.9476], ["Si", 0.178, 0.7183, 0.7182], ["O", 0.2397, 0.9674, 0.3847], ["Si", 0.0164, 0.9074, 0.2158], ["O", 0.9484, 0.1941, 0.862], ["O", 0.7546, 0.3727, 0.3979], ["O", 0.6994, 0.9148, 0.3085], ["O", 0.8496, 0.8306, 0.8778], ["O", 0.5199, 0.937, 0.6177], ["O", 0.7435, 0.6801, 0.9774], ["Si", 0.2463, 0.5621, 0.8869], ["O", 0.468, 0.2258, 0.1379], ["O", 0.292, 0.3515, 0.1487], ["O", 0.6613, 0.1738, 0.7921], ["Si", 0.7366, 0.1184, 0.6994], ["Si", 0.1217, 0.0194, 0.3995], ["Ba", 0.3877, 0.1009, 0.3049], ["O", 0.6669, 0.9163, 0.098], ["O", 0.6304, 0.5662, 0.1209], ["O", 0.894, 0.1489, 0.2534], ["Si", 0.7137, 0.645, 0.6416], ["O", 0.6002, 0.6833, 0.5867], ["O", 0.2393, 0.1786, 0.5445], ["Si", 0.3822, 0.3049, 0.0677]]}, "structure_after_r2scan": {"lattice_angstrom": [[11.669, -0.216, -0.028], [-0.216, 12.332, 0.077], [-0.028, 0.077, 12.564]], "sites_fractional": [["O", 0.7125, 0.7322, 0.2106], ["Ba", 0.5772, 0.4734, 0.4858], ["Si", 0.3629, 0.231, 0.5629], ["Ba", 0.1713, 0.3618, 0.32], ["O", 0.6809, 0.2199, 0.0468], ["O", 0.1522, 0.5463, 0.9594], ["O", 0.8935, 0.8618, 0.1902], ["Ba", 0.9367, 0.8819, 0.7011], ["Ba", 0.0291, 0.7413, 0.9691], ["Si", 0.2945, 0.5698, 0.5382], ["O", 0.2094, 0.6354, 0.6171], ["O", 0.9726, 0.3639, 0.7479], ["Ba", 0.1943, 0.7601, 0.3656], ["Si", 0.2227, 0.9287, 0.777], ["O", 0.0444, 0.2484, 0.1516], ["O", 0.3666, 0.6553, 0.4664], ["O", 0.9664, 0.428, 0.3389], ["O", 0.5108, 0.0713, 0.0101], ["Si", 0.1417, 0.1091, 0.6116], ["O", 0.8005, 0.4622, 0.9966], ["Si", 0.5688, 0.1576, 0.0904], ["Ba", 0.7441, 0.3738, 0.8127], ["O", 0.7579, 0.5223, 0.662], ["O", 0.6556, 0.1053, 0.592], ["O", 0.781, 0.0101, 0.7409], ["Si", 0.0136, 0.1407, 0.2196], ["O", 0.4714, 0.421, 0.8021], ["Si", 0.5318, 0.0454, 0.5557], ["O", 0.0195, 0.6995, 0.4626], ["Ba", 0.4807, 0.7756, 0.7294], ["O", 0.3147, 0.2556, 0.9664], ["O", 0.836, 0.5673, 0.4466], ["Si", 0.6796, 0.6035, 0.2296], ["O", 0.8301, 0.2126, 0.6737], ["O", 0.3865, 0.5107, 0.6244], ["O", 0.4873, 0.9115, 0.2344], ["O", 0.0317, 0.9291, 0.3404], ["Ba", 0.1094, 0.3219, 0.9633], ["O", 0.1132, 0.9011, 0.8488], ["O", 0.0493, 0.1807, 0.6683], ["O", 0.4347, 0.1269, 0.6054], ["Si", 0.8416, 0.4708, 0.3571], ["Si", 0.8845, 0.6934, 0.4623], ["O", 0.4153, 0.2914, 0.4622], ["Si", 0.7879, 0.8269, 0.2661], ["O", 0.0746, 0.0337, 0.5216], ["Ba", 0.8276, 0.3293, 0.153], ["O", 0.7397, 0.7146, 0.7612], ["O", 0.7976, 0.5352, 0.2474], ["Ba", 0.7386, 0.1589, 0.3999], ["O", 0.1121, 0.8211, 0.1712], ["O", 0.6111, 0.5356, 0.9105], ["Si", 0.9518, 0.2345, 0.7434], ["O", 0.2537, 0.4618, 0.7914], ["O", 0.106, 0.1324, 0.3261], ["O", 0.3474, 0.9334, 0.8321], ["O", 0.6039, 0.0984, 0.2089], ["O", 0.2069, 0.0416, 0.7033], ["O", 0.474, 0.3993, 0.0168], ["Ba", 0.5432, 0.793, 0.4229], ["O", 0.5904, 0.593, 0.3237], ["O", 0.8243, 0.7783, 0.382], ["O", 0.6146, 0.8133, 0.8938], ["O", 0.5379, 0.0534, 0.4289], ["O", 0.3869, 0.5718, 0.9251], ["Si", 0.4839, 0.4811, 0.9192], ["Si", 0.7405, 0.7674, 0.8814], ["Si", 0.6128, 0.9634, 0.2065], ["Si", 0.3619, 0.424, 0.7205], ["O", 0.2118, 0.4828, 0.4822], ["O", 0.0388, 0.0282, 0.1538], ["Ba", 0.4623, 0.8669, 0.0219], ["Si", 0.7117, 0.5563, 0.0026], ["O", 0.3491, 0.303, 0.6736], ["Ba", 0.0049, 0.5104, 0.6069], ["O", 0.2547, 0.6798, 0.8151], ["Ba", 0.4275, 0.1395, 0.8325], ["O", 0.8348, 0.7172, 0.5812], ["O", 0.2186, 0.8343, 0.681], ["O", 0.0409, 0.6898, 0.7403], ["Ba", 0.7813, 0.0409, 0.9501], ["Si", 0.1719, 0.7122, 0.7133], ["O", 0.2436, 0.972, 0.3929], ["Si", 0.0248, 0.908, 0.2096], ["O", 0.9423, 0.1875, 0.8625], ["O", 0.7467, 0.3753, 0.3829], ["O", 0.7071, 0.9271, 0.3009], ["O", 0.8521, 0.8469, 0.8909], ["O", 0.5152, 0.9238, 0.5978], ["O", 0.7728, 0.6716, 0.969], ["Si", 0.254, 0.5634, 0.8795], ["O", 0.4638, 0.2318, 0.1345], ["O", 0.2883, 0.3603, 0.1495], ["O", 0.6476, 0.1745, 0.7929], ["Si", 0.7266, 0.1206, 0.705], ["Si", 0.1189, 0.0186, 0.3976], ["Ba", 0.387, 0.1077, 0.3031], ["O", 0.6644, 0.9272, 0.0971], ["O", 0.6381, 0.5638, 0.1117], ["O", 0.8848, 0.1421, 0.2603], ["Si", 0.7311, 0.6483, 0.6493], ["O", 0.6108, 0.6691, 0.5901], ["O", 0.231, 0.1849, 0.5413], ["Si", 0.376, 0.3122, 0.0682]]}, "run_times": ["r²SCAN and HSE06 on the channel's crystal in our DFT code (8 atoms): 120 s on 16 vCPUs (Intel Xeon).", "melt, quench and vibrations of the glass with PET-MAD, 6 runs (104 atoms): 977 to 2,021 s each on 4 vCPUs (AMD EPYC, Intel Xeon).", "r²SCAN relaxation of the glass in our DFT code, 6 runs (104 atoms): 149 to 1,485 s each on 16 vCPUs (AMD EPYC, Intel Xeon).", "levels of the glass in our DFT code, once with HSE06 and twice with dielectric-dependent PBE0, 6 runs (104 atoms): 160 to 282 s each on 16 vCPUs (AMD EPYC).", "melt and quench of the insulator on the channel with PET-MAD, 10 runs (221 atoms): 828 to 1,440 s each on 16 vCPUs (AMD EPYC).", "r²SCAN relaxation of the stack in our DFT code, 10 runs (221 atoms): 149 to 398 s each on 16 vCPUs (AMD EPYC, Intel Xeon)."]}